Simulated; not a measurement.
{"formula": "MnPd4Zn5", "space_group": "P4/mmm", "property": "relaxed structure and formation energy", "method": {"name": "r²SCAN", "program": "dft", "known_error": "On magnetic metals in our tests, it missed measured formation enthalpies by 0.08 eV per atom and volumes by 2% on average. Its competing phases and elements may have used any of our builds. Put on one zero, their energies agreed within 0.13 meV per atom in nine of ten, but about one magnetic run in fifty ended in another state."}, "notes": ["A learned potential took the relaxation's first steps, and DFT finished it. No distortion of lower symmetry was looked for, except any that an order of spins or orbitals brings, so the crystal may be unstable against one.", "The hull is built from a list of measured and predicted phases of these elements, in the same method. Most of those were relaxed by a learned potential and then loosely by DFT, which in a few left the potential's cell as it was.", "In our tests the cohesive energies of 22 transition metals missed by 0.4 eV per atom on average, and a compound carries its elements' errors in proportion.", "The states at the Fermi level are averaged over about 0.1 eV.", "A label such as Pd1 counts that element's sites, in the structure's order.", "The formation energy is relative to antiferromagnetic δ-Mn (lower in r²SCAN than its usual form), fcc Pd (ferromagnetic in r²SCAN, unlike the real metal; the moments lower that metal by about 10 meV per Pd atom) and hcp Zn.", "Our list of phases has no other structure of this formula, so none was compared.", "r²SCAN can give a metal moments that are too large, or that the real one lacks, and can choose the wrong order."], "caution": "Some of these results are doubtful; see the notes after them.", "values": {"formation_energy_eV_per_atom": -0.481, "energy_above_hull_meV_per_atom": 20, "cohesive_energy_eV_per_atom": 3.18, "band_gap_eV": 0.0, "states_at_fermi_level_per_eV_per_atom": 0.35, "unenhanced_sommerfeld_coefficient_mJ_per_K2_per_mol_of_atoms": 0.83, "density_g_per_cm3": 9.57, "volume_Å3_per_atom": 14.02, "magnetic_order": "antiferromagnetic", "kind_of_order_is_decided_in_this_method": true, "net_moment_μB_per_formula_unit": 0.0, "dimensions_of_bonding": 3, "is_polar": false, "nearest_neighbours_Å": {"Pd–Zn": 2.61, "Mn–Zn": 2.65}, "neighbours": {"Mn": "8 Zn at 2.65 Å, 2 Pd at 2.96 Å and 4 Mn at 3.08 Å", "Pd1": "8 Zn (4 at 2.61 and 4 at 2.63 Å), 1 Mn at 2.96 Å and 5 Pd (1 at 2.96 and 4 at 3.08 Å)", "Pd2": "8 Zn (4 at 2.63 and 4 at 2.64 Å) and 6 Pd (1 at 2.95, 1 at 2.96 and 4 at 3.08 Å)", "Zn1": "8 Pd at 2.63 Å and 6 Zn (2 at 2.96 and 4 at 3.08 Å)", "Zn2": "4 Pd at 2.61 Å, 4 Mn at 2.65 Å and 6 Zn (1 at 2.92, 1 at 3.04 and 4 at 3.08 Å)", "Zn3": "8 Pd (4 at 2.63 and 4 at 2.64 Å) and 6 Zn (1 at 2.92, 1 at 2.96 and 4 at 3.08 Å)"}, "lowest_mixture_of_other_formulas": [{"formula": "PdZn", "space_group": "P4/mmm", "share_of_atoms": 0.65, "formation_energy_eV_per_atom": -0.596, "structure_is_from": "the Materials Project"}, {"formula": "PdZn3", "space_group": "I4/mmm", "share_of_atoms": 0.2, "formation_energy_eV_per_atom": -0.376, "structure_is_from": "the Materials Project"}, {"formula": "Mn4PdZn", "space_group": "P4/mmm", "share_of_atoms": 0.15, "formation_energy_eV_per_atom": -0.253, "structure_is_from": "our own calculations"}], "energy_above_that_mixture_meV_per_atom": 20}, "structure": {"cell": {"a": 3.078, "c": 14.797}, "sites": [["Mn", "1a", 0, 0, 0], ["Pd", "2g", 0, 0, 0.2], ["Pd", "2g", 0, 0, 0.4004], ["Zn", "1d", 0.5, 0.5, 0.5], ["Zn", "2h", 0.5, 0.5, 0.1027], ["Zn", "2h", 0.5, 0.5, 0.3]], "relaxed_in": "r²SCAN", "before_relaxation": {"source": "a calculated one from the Alexandria database", "space_group": "P4/mmm", "cell": {"a": 3.127, "c": 14.641}, "sites": [["Mn", "1a", 0, 0, 0], ["Pd", "2g", 0, 0, 0.1957], ["Pd", "2g", 0, 0, 0.3989], ["Zn", "1d", 0.5, 0.5, 0.5], ["Zn", "2h", 0.5, 0.5, 0.0974], ["Zn", "2h", 0.5, 0.5, 0.2974]]}}, "notes_on_the_results": {"notes": ["In a separate calculation of its elastic constants at 0 K, a strain lowered the structure's energy, so it came out mechanically unstable. These values are for it undistorted.", "Against the structure on which the magnetic orders were first compared, the lowest one's relaxation strains the crystal by up to 2.7% and shifts atoms by up to 0.05 Å."]}, "run_times": {"relaxation_and_ground_state": ["The learned potential PET-OMat, first guess at the structure, which DFT may not use (10 atoms): 11 s on 4 vCPUs (AMD EPYC).", "r²SCAN single point, 6 runs (10 atoms, spin-polarised): from 13 s (64 k-points) to 70 s (648 k-points) on 4 vCPUs (AMD EPYC), summing to 3.1 min.", "r²SCAN single point, 9 runs (spin-polarised): from 14 s (20 atoms, 200 k-points, light settings) to 75 s (40 atoms, 128 k-points, light settings) on 16 vCPUs (AMD EPYC), summing to 3.8 min.", "r²SCAN relaxation, 4 runs (spin-polarised): from 17 s (20 atoms, 144 k-points, 5 steps) to 23 s (20 atoms, 324 k-points, 4 steps) on 16 vCPUs (AMD EPYC), summing to 82 s.", "r²SCAN single point (20 atoms, 324 k-points, spin-polarised): 3.3 min on 16 vCPUs (AMD EPYC).", "r²SCAN single point with band energies (20 atoms, 324 k-points, bands at 91 k-points, spin-polarised): 42 s on 16 vCPUs (AMD EPYC).", "Together these used 2.7 vCPU-hours."]}}